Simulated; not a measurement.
{"formula": "C16H48Si8", "space_group": "P-1", "property": "electric field gradients and quadrupole couplings", "method": {"name": "r²SCAN+rVV10", "program": "dft", "known_error": "In our tests on 74 crystals, 83 quadrupole couplings of various elements lay typically 10% from the measured ones, and within 25% four times in five, though small ones can be far off."}, "notes": ["The gradients are for atoms at rest. Vzz is the tensor's principal value of largest size. A coupling is the size of eQVzz/h, for the isotope's tabulated quadrupole moment Q (Stone, IAEA, INDC(NDS)-0833, 2021). A site's number counts its element's sites in the structure's order.", "Our tests had no ²H. Where water or a CH₃, NH₃ or NH₄ group turns, a measured coupling is an average, and can be far smaller.", "The remaining notes are on the crystal's structure and ground state.", "In a crystal of molecules, the gap in r²SCAN+rVV10 was typically 35 to 45% narrower than by G₀W₀ in our tests."], "caution": "The crystal's structure or ground state is in some doubt; see the notes after the results.", "structure": {"cell": {"a": 9.045, "b": 9.031, "c": 9.686, "alpha": 77.37, "beta": 84.72, "gamma": 65.63}, "sites": [["Si", "2i", -0.0038, 0.1565, 0.0662], ["Si", "2i", 0.0476, 0.8748, 0.1619], ["Si", "2i", 0.1454, 0.1707, 0.6748], ["Si", "2i", 0.3128, 0.7001, 0.2421], ["C", "2i", 0.1061, 0.1609, 0.4906], ["C", "2i", 0.1899, 0.6939, 0.8564], ["C", "2i", 0.1298, 0.3856, 0.6723], ["C", "2i", 0.1666, 0.2226, 0.0776], ["C", "2i", 0.3497, 0.4765, 0.2565], ["C", "2i", 0.3558, 0.7263, 0.4197], ["C", "2i", 0.3591, 0.0161, 0.7203], ["C", "2i", 0.4647, 0.7481, 0.1155], ["H", "2i", -0.0088, 0.2592, 0.4489], ["H", "2i", 0.0099, 0.4784, 0.6363], ["H", "2i", 0.104, 0.0421, 0.4858], ["H", "2i", 0.1695, 0.6976, 0.7459], ["H", "2i", 0.2196, 0.567, 0.9148], ["H", "2i", 0.1248, 0.3565, 0.0379], ["H", "2i", 0.1482, 0.4006, 0.7773], ["H", "2i", 0.203, 0.1762, 0.4202], ["H", "2i", 0.2706, 0.4391, 0.3353], ["H", "2i", 0.205, 0.1968, 0.1871], ["H", "2i", 0.28, 0.6919, 0.5039], ["H", "2i", 0.2952, 0.7222, 0.8606], ["H", "2i", 0.2203, 0.4136, 0.6009], ["H", "2i", 0.3299, 0.4514, 0.1559], ["H", "2i", 0.2727, 0.1613, 0.0156], ["H", "2i", 0.3373, 0.854, 0.418], ["H", "2i", 0.3795, 0.8967, 0.6956], ["H", "2i", 0.3893, 0.9945, 0.8316], ["H", "2i", 0.4753, 0.3973, 0.2887], ["H", "2i", 0.4643, 0.7175, 0.0126], ["H", "2i", 0.4134, 0.3237, 0.8401], ["H", "2i", 0.4827, 0.6468, 0.4476], ["H", "2i", 0.4444, 0.0608, 0.6567], ["H", "2i", 0.4419, 0.8793, 0.0986]], "relaxed_in": "r²SCAN+rVV10", "starting_structure": "a measured one from the Crystallography Open Database"}, "values": {"sites": {"Si1": {"Vzz_1e21_V_per_m2": 2.18, "asymmetry": 0.06}, "Si2": {"Vzz_1e21_V_per_m2": 1.27, "asymmetry": 0.32}, "Si3": {"Vzz_1e21_V_per_m2": 1.09, "asymmetry": 0.23}, "Si4": {"Vzz_1e21_V_per_m2": 1.09, "asymmetry": 0.32}, "C1": {"Vzz_1e21_V_per_m2": -1.05, "asymmetry": 0.25}, "C2": {"Vzz_1e21_V_per_m2": -0.81, "asymmetry": 0.2}, "C3": {"Vzz_1e21_V_per_m2": -1.07, "asymmetry": 0.25}, "C4": {"Vzz_1e21_V_per_m2": -0.77, "asymmetry": 0.36}, "C5": {"Vzz_1e21_V_per_m2": -0.98, "asymmetry": 0.12}, "C6": {"Vzz_1e21_V_per_m2": -1.04, "asymmetry": 0.12}, "C7": {"Vzz_1e21_V_per_m2": -0.95, "asymmetry": 0.13}, "C8": {"Vzz_1e21_V_per_m2": -1.01, "asymmetry": 0.06}, "H1": {"Vzz_1e21_V_per_m2": 2.9, "asymmetry": 0.03, "Vzz_axis": "towards a neighbouring C", "isotope": "2H", "quadrupole_coupling_size_MHz": 0.2, "highest_NQR_line_MHz": 0.152}, "H2": {"Vzz_1e21_V_per_m2": 2.89, "asymmetry": 0.03, "Vzz_axis": "towards a neighbouring C", "isotope": "2H", "quadrupole_coupling_size_MHz": 0.199, "highest_NQR_line_MHz": 0.151}, "H3": {"Vzz_1e21_V_per_m2": 2.88, "asymmetry": 0.04, "Vzz_axis": "along b (towards a neighbouring C)", "isotope": "2H", "quadrupole_coupling_size_MHz": 0.199, "highest_NQR_line_MHz": 0.151}, "H4": {"Vzz_1e21_V_per_m2": 2.87, "asymmetry": 0.03, "Vzz_axis": "towards a neighbouring C", "isotope": "2H", "quadrupole_coupling_size_MHz": 0.198, "highest_NQR_line_MHz": 0.15}, "H5": {"Vzz_1e21_V_per_m2": 2.87, "asymmetry": 0.03, "Vzz_axis": "towards a neighbouring C", "isotope": "2H", "quadrupole_coupling_size_MHz": 0.198, "highest_NQR_line_MHz": 0.15}, "H6": {"Vzz_1e21_V_per_m2": 2.86, "asymmetry": 0.02, "Vzz_axis": "towards a neighbouring C", "isotope": "2H", "quadrupole_coupling_size_MHz": 0.197, "highest_NQR_line_MHz": 0.149}, "H7": {"Vzz_1e21_V_per_m2": 2.89, "asymmetry": 0.03, "Vzz_axis": "towards a neighbouring C", "isotope": "2H", "quadrupole_coupling_size_MHz": 0.2, "highest_NQR_line_MHz": 0.152}, "H8": {"Vzz_1e21_V_per_m2": 2.83, "asymmetry": 0.03, "Vzz_axis": "towards a neighbouring C", "isotope": "2H", "quadrupole_coupling_size_MHz": 0.196, "highest_NQR_line_MHz": 0.148}, "H9": {"Vzz_1e21_V_per_m2": 2.89, "asymmetry": 0.03, "Vzz_axis": "towards a neighbouring C", "isotope": "2H", "quadrupole_coupling_size_MHz": 0.2, "highest_NQR_line_MHz": 0.151}, "H10": {"Vzz_1e21_V_per_m2": 2.87, "asymmetry": 0.03, "Vzz_axis": "towards a neighbouring C", "isotope": "2H", "quadrupole_coupling_size_MHz": 0.198, "highest_NQR_line_MHz": 0.15}, "H11": {"Vzz_1e21_V_per_m2": 2.89, "asymmetry": 0.03, "Vzz_axis": "towards a neighbouring C", "isotope": "2H", "quadrupole_coupling_size_MHz": 0.2, "highest_NQR_line_MHz": 0.151}, "H12": {"Vzz_1e21_V_per_m2": 2.91, "asymmetry": 0.03, "Vzz_axis": "towards a neighbouring C", "isotope": "2H", "quadrupole_coupling_size_MHz": 0.201, "highest_NQR_line_MHz": 0.152}, "H13": {"Vzz_1e21_V_per_m2": 2.85, "asymmetry": 0.03, "Vzz_axis": "towards a neighbouring C", "isotope": "2H", "quadrupole_coupling_size_MHz": 0.197, "highest_NQR_line_MHz": 0.149}, "H14": {"Vzz_1e21_V_per_m2": 2.88, "asymmetry": 0.03, "Vzz_axis": "towards a neighbouring C", "isotope": "2H", "quadrupole_coupling_size_MHz": 0.199, "highest_NQR_line_MHz": 0.151}, "H15": {"Vzz_1e21_V_per_m2": 2.9, "asymmetry": 0.03, "Vzz_axis": "towards a neighbouring C", "isotope": "2H", "quadrupole_coupling_size_MHz": 0.2, "highest_NQR_line_MHz": 0.152}, "H16": {"Vzz_1e21_V_per_m2": 2.88, "asymmetry": 0.04, "Vzz_axis": "towards a neighbouring C", "isotope": "2H", "quadrupole_coupling_size_MHz": 0.199, "highest_NQR_line_MHz": 0.151}, "H17": {"Vzz_1e21_V_per_m2": 2.87, "asymmetry": 0.03, "Vzz_axis": "towards a neighbouring C", "isotope": "2H", "quadrupole_coupling_size_MHz": 0.199, "highest_NQR_line_MHz": 0.151}, "H18": {"Vzz_1e21_V_per_m2": 2.9, "asymmetry": 0.03, "Vzz_axis": "towards a neighbouring C", "isotope": "2H", "quadrupole_coupling_size_MHz": 0.2, "highest_NQR_line_MHz": 0.152}, "H19": {"Vzz_1e21_V_per_m2": 2.85, "asymmetry": 0.03, "Vzz_axis": "towards a neighbouring C", "isotope": "2H", "quadrupole_coupling_size_MHz": 0.197, "highest_NQR_line_MHz": 0.149}, "H20": {"Vzz_1e21_V_per_m2": 2.9, "asymmetry": 0.03, "Vzz_axis": "towards a neighbouring C", "isotope": "2H", "quadrupole_coupling_size_MHz": 0.2, "highest_NQR_line_MHz": 0.152}, "H21": {"Vzz_1e21_V_per_m2": 2.86, "asymmetry": 0.03, "Vzz_axis": "towards a neighbouring C", "isotope": "2H", "quadrupole_coupling_size_MHz": 0.197, "highest_NQR_line_MHz": 0.149}, "H22": {"Vzz_1e21_V_per_m2": 2.85, "asymmetry": 0.03, "Vzz_axis": "towards a neighbouring C", "isotope": "2H", "quadrupole_coupling_size_MHz": 0.197, "highest_NQR_line_MHz": 0.149}, "H23": {"Vzz_1e21_V_per_m2": 2.85, "asymmetry": 0.03, "Vzz_axis": "towards a neighbouring C", "isotope": "2H", "quadrupole_coupling_size_MHz": 0.197, "highest_NQR_line_MHz": 0.149}, "H24": {"Vzz_1e21_V_per_m2": 2.88, "asymmetry": 0.03, "Vzz_axis": "towards a neighbouring C", "isotope": "2H", "quadrupole_coupling_size_MHz": 0.199, "highest_NQR_line_MHz": 0.151}}}, "ground_state": {"method": "r²SCAN+rVV10", "program": "dft", "energy_above_hull_meV_per_atom": 57, "magnetic_order": "none"}, "notes_on_the_results": {"notes": ["The remaining notes are on the crystal's structure and ground state.", "The crystal's relaxation moved far from the starting structure.", "Its volume ends 6% smaller than in the measured structure from which it began. The calculation leaves out thermal and zero-point expansion."]}, "run_times": {"this_property": ["r²SCAN+rVV10 single point with electric field gradients (72 atoms, 4×4×4 k-mesh): 23 s on 16 vCPUs (AMD EPYC)."]}}